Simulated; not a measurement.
{"formula": "Cs3Sc3NpS8", "space_group": "R-3m", "property": "magnetic ground state among collinear orders", "method": {"name": "r²SCAN+rVV10", "program": "dft", "known_error": "On compounds of Ce, Yb and the actinides in our tests, it told rightly whether a magnet has a net moment or is an antiferromagnet in 29 of 41, and gave moments to 30 of 43 that have no magnetic order."}, "notes": ["The moments are spins alone, and a site's is that within a sphere whose radius is about 0.4 of its atom's shortest bond.", "The values with spin–orbit coupling rest on a further run, with no atom moved and the spins started along c. All the others leave it out. A small change in an actinide's spin doesn't show that the coupling matters little.", "A partly filled 5f shell has several states in r²SCAN, and a calculation can end in one that is up to 0.1 eV per atom above the lowest, with another gap and another ranking of the magnetic orders.", "The moments on neptunium are the spins alone, without the orbital moment, which opposes the spin and is usually as large or larger. The real moments on neptunium, and their order, may be quite different, or they may vanish.", "r²SCAN puts the filled 5f levels of neptunium too high and the empty ones too low, so the real gap may be much wider than r²SCAN's.", "The nearest spins form triangles, whose three spins can't all be opposed. So a non-collinear order, which this search leaves out, may be lower."], "caution": "Some of these results are doubtful; see the notes after them.", "structure": {"cell": {"a": 7.679, "c": 24.265}, "sites": [["Cs", "9d", 0.5, 0, 0.5], ["Sc", "9e", 0.5, 0, 0], ["Np", "3a", 0, 0, 0], ["S", "6c", 0, 0, 0.2762], ["S", "18h", 0.162, 0.838, 0.6075]], "relaxed_in": "r²SCAN+rVV10", "starting_structure": "a calculated one from the Alexandria database"}, "values": {"magnetic_order": "antiferromagnetic", "kind_of_order_is_decided_in_this_method": true, "net_moment_μB_per_formula_unit": 0.0, "site_moments_μB": {"Np": [2.91, -2.91]}, "with_spin_orbit": {"sizes_of_spin_moments_μB": {"Np": 2.76}}, "without_it_on_the_same_k_points": {"sizes_of_spin_moments_μB": {"Np": 2.91}}, "list_of_orders": [{"order": "the ground state's order (spins opposed in 2/3 of the Np–Np pairs at 7.68 Å and 1/3 at 9.22 Å)", "energy_meV_per_magnetic_atom": -2.2}, {"order": "spins opposed in 2/3 of the Np–Np pairs at 7.68 Å and 2/3 at 9.22 Å", "energy_meV_per_magnetic_atom": -2.1}, {"order": "parallel spins", "energy_meV_per_magnetic_atom": 0}, {"order": "spins opposed in none of the Np–Np pairs at 7.68 Å and all at 9.22 Å", "energy_meV_per_magnetic_atom": 0.0}]}, "ground_state": {"method": "r²SCAN+rVV10", "program": "dft", "energy_above_hull_meV_per_atom": 5}, "notes_on_the_results": {"notes": ["By their coarse meshes of k-points, the list's energies can be several meV off.", "Spins are opposed in 2/3 of the Np–Np pairs at 7.68 Å and in 1/3 at 9.22 Å. The spins form alternating (101) layers, 6.4 Å apart. With its spins parallel, the net moment is 3.00 μB per formula unit, which counts the spin outside the spheres too.", "This is the lowest state found from five collinear starts. The list's distances and energies, per Np, are from rougher runs with fewer k-points, on the structure relaxed from parallel spins. With the full k-points, and relaxed only where that promised a gain, this state lies 2.2 meV per Np below parallel spins. Relaxing this order promised next to no gain, so its structure is the one to which the parallel start relaxed. The list leaves out the state without moments, which lies at +1916."]}}